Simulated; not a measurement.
{"formula": "Sc3MgS", "space_group": "Pm-3m", "property": "orbital make-up of the electronic states", "method": {"name": "r²SCAN, with Löwdin's projections of the states", "program": "our DFT code", "known_error": "In our tests on 61 crystals, our DFT code and VASP agreed within 0.05 eV on a centre and 1 point on a share nine times in ten, but another choice of orbitals often changes a share by 10 to 60% of itself, and typically moves a centre by 0.1 eV, or by 0.3 for an early metal's d and 0.7 for a metal's p."}, "notes": ["Our DFT code projects the states on free atoms' orbitals, made orthogonal by Löwdin's method, and our own script averages over energy, so counts and shares are approximate.", "A shell's centre is the mean energy of the middle 80% of its filled states, over all its element's atoms, and its marks are the means around their 10% and 90% points. Its count includes its share of the bonds, so a formally empty shell has one too.", "Energies are from the Fermi level, and states are counted down to −17 eV. A shell may have gaps between its marks, so its centre is a mean and needn't be a level. Weight in a distant band can pull a mark far out, and the centre too.", "Densities of states are of both spins, and are converged to about 5%, except beside narrow peaks and in dips. Those at the Fermi level are averaged over about 0.1 eV, so beside a steep edge they take in its tail.", "The rest of the states lies in shells that aren't named, such as most elements' outer s, or in no orbital, as between the atoms. Most metals' empty p shells aren't projected on, so their neighbours' counts and shares take in part of that weight.", "The d shell of Sc is wide enough to take in part of the neighbours' states, so its weight in the filled states and at the Fermi level can be too high."], "structure": {"cell": {"a": 4.871}, "sites": [["Sc", "3c", 0, 0.5, 0.5], ["Mg", "1a", 0, 0, 0], ["S", "1b", 0.5, 0.5, 0.5]], "relaxed_in": "r²SCAN", "starting_structure": "a calculated one from the Alexandria database"}, "values": {"filled_shells": {"Sc 3d": {"electrons_per_atom": 2.0, "centre_eV": -1.35, "lower_mark_eV": -6.4, "upper_mark_eV": -0.2}, "S 3p": {"electrons_per_atom": 4.6, "centre_eV": -5.69, "lower_mark_eV": -6.4, "upper_mark_eV": -4.8}}, "states_at_the_fermi_level_per_eV_per_atom": 0.59, "mean_states_per_eV_per_atom_in_ranges_from_the_fermi_level": {"−1.5 to 0 eV": 0.88, "−0.3 to 0 eV": 0.77, "0 to 0.3 eV": 0.52, "0 to 1.5 eV": 0.84}, "shares_at_the_fermi_level_percent": {"Sc 3d": 88, "S 3p": 1, "the rest": 11}, "states_at_the_fermi_level_per_eV_per_atom_of_its_element": {"Sc 3d": 0.86, "S 3p": 0.022}}, "ground_state": {"method": "r²SCAN", "program": "our DFT code", "energy_above_hull_meV_per_atom": 74, "magnetic_order": "none"}, "notes_on_the_results": {"notes": ["Within 1.5 eV of the Fermi level the density of states, per eV and atom and averaged over about 0.1 eV, is highest (2.32) at the upper end of that range. Within 1.5 eV of the Fermi level it is lowest (0.24) at the lower end of that range."]}, "run_times": {"this_property": ["Our DFT code, r²SCAN single point with density of states (5 atoms, 7×7×7 k-mesh, 14×14×14 k-mesh for the density of states): 7 s on 4 vCPUs (AMD EPYC)."]}}